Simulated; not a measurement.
{"material": "an amorphous solid of 22.8% PbO, 5.8% Bi₂O₃, 13.0% Al₂O₃, 58.5% SiO₂ by moles", "nominal_atomic_percent": {"Al": 8.25, "Bi": 3.66, "O": 62.27, "Pb": 7.23, "Si": 18.59}, "how_its_cells_were_made": "The learned potential PET-MAD-S 1.6 cooled 6 melts of about 100 atoms (starting temperature 3800 to 4400 K) at 83 to 97 K/ps, with its pressure corrected to DFT's, to 45% of their starting temperature, and then to 300 K in a few ps. VASP, in r²SCAN+rVV10 without spin, then relaxed each glass's atoms and volume at 0 K. Springs kept the hot anions from pairing. So fast a quench leaves more disorder than a real glass has, and the composition may really crystallise or unmix.", "cell": "Number 5 of 6. One cell's values scatter about the glass's.", "atoms_in_the_cell": {"Al": 8, "Bi": 4, "O": 61, "Pb": 7, "Si": 18}, "structure": {"method": "A learned potential's quench, last relaxed in r²SCAN+rVV10 by our DFT code.", "cubic_cell_side_angstrom": 11.388, "positions_angstrom": {"Al": [[8.8, 3.29, 10.29], [4.82, 9.06, 1.18], [3.19, 3.25, 5.12], [0.94, 7.59, 3.84], [1.69, 1.91, 7.59], [8.66, 0.54, 4.6], [4.95, 9.64, 9.66], [10.43, 2.11, 3.34]], "Bi": [[8.1, 0.08, 0.07], [1.9, 7.1, 7.75], [5.91, 4.27, 0.55], [6.12, 4.3, 4.57]], "O": [[8.74, 8.11, 6.2], [8.19, 7.3, 9.69], [3.85, 2.89, 10.67], [8.98, 5.42, 2.87], [7.49, 3.56, 6.16], [3.87, 6.57, 6.85], [2.36, 0.37, 7.93], [5.58, 9.01, 2.71], [7.46, 7.39, 3.54], [0.76, 10.35, 9.57], [7.74, 10.36, 6.98], [2.84, 2.05, 1.57], [2.84, 2.9, 6.77], [1.9, 0.01, 3.02], [6.65, 3.19, 2.85], [1.48, 3.81, 0.06], [1.0, 1.26, 10.87], [5.21, 5.67, 10.33], [5.81, 3.8, 8.2], [4.86, 2.65, 4.97], [4.9, 7.93, 9.34], [2.13, 2.4, 4.09], [5.59, 10.57, 8.37], [10.41, 3.7, 4.12], [6.44, 5.72, 1.95], [0.21, 1.81, 6.69], [10.81, 10.62, 6.83], [0.93, 10.35, 0.8], [9.12, 1.3, 6.21], [6.33, 0.79, 1.76], [9.99, 5.94, 5.31], [8.33, 3.1, 8.57], [2.18, 7.14, 5.0], [1.31, 2.97, 8.95], [10.15, 11.19, 10.92], [3.84, 4.52, 1.31], [6.9, 0.96, 4.39], [4.88, 7.07, 4.39], [2.65, 6.64, 9.97], [10.99, 7.49, 7.3], [8.75, 1.52, 2.97], [2.26, 9.11, 7.76], [1.61, 8.67, 2.66], [7.97, 11.38, 9.33], [10.52, 6.5, 10.76], [4.17, 7.59, 0.54], [6.57, 1.35, 7.42], [6.38, 8.97, 5.27], [3.62, 4.91, 4.78], [8.46, 7.13, 0.94], [10.51, 3.17, 10.4], [0.3, 1.99, 2.2], [0.19, 6.07, 3.17], [8.29, 4.91, 10.83], [10.62, 0.73, 4.46], [8.61, 10.21, 4.51], [3.34, 10.27, 9.89], [11.0, 8.27, 4.72], [7.95, 2.14, 11.27], [3.48, 10.17, 1.45], [5.69, 9.88, 11.24]], "Pb": [[10.01, 9.41, 8.53], [0.99, 6.36, 0.49], [3.65, 4.18, 8.69], [9.9, 3.6, 6.73], [6.58, 6.47, 8.43], [5.03, 0.53, 5.61], [4.45, 0.6, 0.23]], "Si": [[7.05, 1.63, 2.89], [7.01, 2.95, 7.61], [7.0, 11.27, 8.09], [10.23, 7.5, 5.87], [6.03, 8.11, 3.92], [0.65, 2.79, 10.41], [4.18, 6.96, 10.47], [1.96, 10.1, 2.03], [7.9, 9.4, 5.67], [1.76, 1.61, 2.75], [8.91, 6.46, 10.87], [0.34, 11.17, 10.95], [10.65, 0.63, 6.13], [2.2, 10.39, 8.74], [7.85, 6.44, 2.27], [3.0, 3.37, 0.58], [10.3, 5.3, 3.81], [3.63, 6.46, 5.25]]}}, "density": {"method": "The volume that VASP's r²SCAN+rVV10 gave after the learned potential's quench.", "known_error": "It was 4% from the measured density (root mean square) in 45 oxide glasses and dense films.", "g_per_cm3": 4.48}, "thermal_conductivity": {"method": "Calculated by the harmonic theory of Allen and Feldman, in r²SCAN+rVV10 without spin, by our plane-wave PAW DFT code. That relaxed the cell's atoms again at its volume, to 0.003 eV/Å, and found its force constants by perturbation theory, at 500 eV and Γ. They were interpolated to 4×4×4 wavevectors, with the long-ranged forces of the Born charges. A mode's diffusivity sums its couplings to the others by the heat flux, and we gave that sum's delta function a Gaussian's standard deviation of 1.3 meV, which is four spacings of the lower half of the modes. The modes have Bose–Einstein statistics, and the structure is frozen at every temperature. Anharmonicity, the long free paths of sound waves, any electrons' heat and a film's interfaces are left out.", "known_error": "It usually reads low, and it failed its check on films. For about 55 bulk oxide glasses at room temperature, it gave a median 0.8 of the measured value, and 0.65 to 1.1 for eight in ten. About a quarter of those were measured as diffusivities, which we multiplied by our own heat capacities. For 19 oxide and nitride films the median was 0.8 too, but that range was 0.5 to 1.6, and it predicted the changes between one laboratory's films no better than assuming none. In–Zn and In–Ga–Zn oxides read 0.45 to 0.75, and no oxide of Hf or Zr could be checked. Other temperatures are nearly unchecked, and the cold values can be much lower still, as Si₃N₄'s was at 100 K.", "at_300_k_w_per_m_k": 0.589, "along_x_y_and_z_at_300_k_w_per_m_k": [0.616, 0.565, 0.585], "by_temperature_w_per_m_k": {"100 K": 0.312, "150 K": 0.419, "200 K": 0.494, "250 K": 0.548, "300 K": 0.589, "400 K": 0.644, "500 K": 0.678, "600 K": 0.7}}, "dielectric_response": {"method": "Perturbation theory in r²SCAN+rVV10 by our DFT code, on a shifted 2×2×2 mesh, with the ions' part from the harmonic modes at Γ. One soft mode can dominate that part in a cell.", "known_error": "These weren't themselves checked against measurements. In 356 oxide cells both constants were a median 2% above those of a method in VASP, whose static constant erred by about 25% against measured oxides. That one was 1.6 to 1.8 times too high for five of nine films with much La or Zr, and only 0.4 to 0.6 of the four highest measured constants, those of Nb₂O₅, SrTa₂O₆, LaLuO₃ and a bismuth borate.", "electronic_dielectric_constant": 2.97, "static_dielectric_constant": 9.06, "mean_born_charges_e": {"Al": 2.73, "Bi": 3.61, "O": -1.89, "Pb": 2.86, "Si": 3.26}}, "run_times": ["r²SCAN+rVV10 relaxation, perturbation theory with a field and Allen–Feldman sums in our DFT code (98 atoms): 526 s on 16 vCPUs (AMD EPYC)."]}